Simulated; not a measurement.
{"formula": "KNpB12", "space_group": "Fm-3m", "property": "plasma frequency and Fermi velocity", "method": {"name": "r²SCAN", "program": "The DFT code and BoltzTraP2 26.3.1", "known_error": "In our tests on 28 metals, its plasma frequencies missed the measured ones by 13% in the median and were mostly too high, most of all in the magnets Fe and FeSn, at 1.7 and 2.6 times the measured."}, "notes": ["BoltzTraP2 interpolated the bands from 4336 irreducible k-points. The sums over the Fermi surface are at 300 K, without spin–orbit coupling, averaged over magnetic domains. The plasma frequency is Drude's, unscreened. All electrons are taken to have one mean free path λ, which isn't calculated. Correlations that make electrons heavier are left out.", "In reality an actinide's 5f bands are much changed by spin–orbit coupling and by correlation, which are left out, so these figures are only a rough guide wherever those bands reach the Fermi level.", "These are the figures of the magnetic order that is given, and can change much with that order.", "The remaining notes are on the crystal's structure and ground state.", "A partly filled 5f shell has several states in r²SCAN, and a calculation can end in one that is up to 0.1 eV per atom above the lowest, with another gap and another ranking of the magnetic orders. In our tests, r²SCAN's volumes for metals with moments on uranium, plutonium or americium ran from 6% too small to 15% too large.", "The ground state's moments on neptunium are the spins alone, without the orbital moments that spin–orbit coupling brings. The real moments on neptunium, and their order, may be quite different, and in many such metals they vanish.", "DFT can miss strong correlation in the 5f bands of neptunium, so the real states at the Fermi level may be quite different.", "r²SCAN can give a metal moments that are too large, or that the real one lacks, and can choose the wrong order."], "caution": "Some of these results are doubtful; see the notes after them.", "values": {"plasma_frequency_eV": 0.72, "rms_fermi_velocity_1e5_m_per_s": 2.54, "resistivity_times_mean_free_path_1e-16_ohm_m2": 282}, "structure": {"cell": {"a": 8.322}, "sites": [["K", "4a", 0, 0, 0], ["Np", "4b", 0.5, 0.5, 0.5], ["B", "48g", 0.1011, 0.25, 0.25]], "relaxed_in": "r²SCAN", "starting_structure": "a calculated one from the Alexandria database"}, "ground_state": {"method": "r²SCAN", "program": "dft", "energy_above_hull_meV_per_atom": 0, "magnetic_order": "antiferromagnetic", "kind_of_order_is_decided_in_this_method": false}, "notes_on_the_results": {"notes": ["On their own k-mesh, these sums have 0.032 states per eV and atom at the Fermi level.", "In this method it has few carriers, whose number rests on a slight overlap of the bands, so these figures are only rough.", "The remaining notes are on the crystal's structure and ground state.", "Its orders lie further apart than couplings of spins could put them, mostly by their fillings of the 5f orbitals, so the order is in doubt."]}, "run_times": {"this_property": ["r²SCAN single point with band energies, 18 runs (28 atoms, 338 k-points, spin-polarised): from 45 s (bands at 35 k-points) to 4.5 min (bands at 722 k-points) on 16 vCPUs, summing to 33 min.", "BoltzTraP2, band interpolation and Boltzmann transport, 5 runs (28 atoms, 8 bands): from 4 s (213 irreducible k-points) to 13 s (1,513 irreducible k-points) on 4 vCPUs (Intel Xeon), summing to 34 s.", "BoltzTraP2, band interpolation and Boltzmann transport (28 atoms, 8 bands, 4,336 irreducible k-points): 85 s on 32 vCPUs (AMD EPYC).", "Together these used 9.6 vCPU-hours."]}}